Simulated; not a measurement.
{"formula": "C13H13Cl2CuN3OS", "space_group": "P-1", "property": "effective masses", "method": {"name": "r²SCAN+rVV10 without spin–orbit coupling or phonons, as the bare bands' conductivity masses, averaged over each edge's carriers at 300 K", "program": "The DFT code and BoltzTraP2 26.3.1"}, "notes": ["A carrier's mass is the harmonic mean over directions.", "The distance to the next band is the least at one k-point, among the states within 0.1 eV of the edge.", "A density-of-states mass is that of one band with both spins which would hold as many carriers.", "The moments are held in their order, which a real crystal may have lost at 300 K. Another order, even of nearly the same energy, can halve or double a heavy mass.", "Values are capped at 50 mₑ. A heavier mass is only rough, and the interpolation's noise can make it far too light.", "Coordinates of k are in the reciprocal axes of the conventional cell.", "The remaining notes are on the crystal's structure and ground state.", "r²SCAN binds monovalent Cu in oxides too weakly against divalent Cu and the metal, by about 0.1 eV for each Cu atom in our test against measurement. So it makes Cu₂O unstable against CuO and Cu, though the real one is stable. r²SCAN binds monovalent Cu in halides too weakly against divalent Cu and the metal, by 0.3 to 0.5 eV for each Cu atom in our tests against measurement. So it makes the real CuCl, CuBr and CuI unstable, and halides with less Cu too stable.", "Without a U, the gap in r²SCAN+rVV10 of a compound with moments on an open d shell can be several times too narrow.", "r²SCAN+rVV10 can choose the wrong magnetic order, or give one to a crystal that really has none."], "caution": "Some of these results are doubtful; see the notes after them.", "values": {"electron_mass_mₑ": 50, "electron_masses_by_direction_mₑ": {"at 16° from b": 25, "at 19° from the normal to the bc plane": "over 50", "at 2° from the normal to the ab plane": "over 50"}, "electron_density_of_states_mass_mₑ": 8.5, "effective_density_of_conduction_states_at_300_K_per_cm3": 6.2e+20, "conduction_bottom_at": "zone-boundary point k = (0.5, 0, −0.5)", "distance_to_the_next_conduction_band_of_its_spin_eV": 0.0, "distance_to_the_conduction_bottom_of_the_other_spin_eV": 1.68, "hole_mass_mₑ": 19, "hole_masses_by_direction_mₑ": {"at 3° from [110]": 8.2, "at 5° from the normal to the ab plane": 40, "at 11° from [1−10]": "over 50"}, "hole_density_of_states_mass_mₑ": 9.8, "effective_density_of_valence_states_at_300_K_per_cm3": 7.7e+20, "valence_top_at": "zone-boundary point k = (0, 0.5, 0)", "distance_to_the_next_valence_band_of_its_spin_eV": 0.07, "distance_to_the_valence_top_of_the_other_spin_eV": 0.01}, "structure": {"cell": {"a": 7.715, "b": 8.958, "c": 10.367, "alpha": 91.33, "beta": 98.42, "gamma": 95.44}, "sites": [["N", "2i", 0.0983, 0.1709, 0.1019], ["N", "2i", 0.1374, 0.0008, 0.2618], ["N", "2i", 0.161, 0.7363, 0.006], ["H", "2i", 0.0559, 0.6625, 0.6611], ["H", "2i", 0.1175, 0.4698, 0.7606], ["H", "2i", 0.179, 0.1174, 0.675], ["H", "2i", 0.208, 0.5031, 0.2559], ["H", "2i", 0.2325, 0.1935, 0.1172], ["H", "2i", 0.2551, 0.3106, 0.9306], ["H", "2i", 0.2676, 0.0245, 0.2547], ["H", "2i", 0.3529, 0.761, 0.6185], ["H", "2i", 0.3662, 0.4552, 0.6586], ["H", "2i", 0.3746, 0.6407, 0.1003], ["H", "2i", 0.3837, 0.9155, 0.4267], ["H", "2i", 0.4276, 0.2681, 0.683], ["H", "2i", 0.4518, 0.6054, 0.4074], ["Cu", "2i", 0.3258, 0.855, 0.9091], ["C", "2i", 0.0127, 0.2515, 0.0036], ["C", "2i", 0.0234, 0.063, 0.1734], ["C", "2i", 0.0377, 0.413, 0.8257], ["C", "2i", 0.0635, 0.1467, 0.6125], ["C", "2i", 0.0791, 0.2354, 0.5051], ["C", "2i", 0.0704, 0.7311, 0.5779], ["C", "2i", 0.1042, 0.9067, 0.3636], ["C", "2i", 0.1159, 0.3243, 0.9195], ["C", "2i", 0.1418, 0.5726, 0.184], ["C", "2i", 0.2354, 0.6492, 0.0988], ["C", "2i", 0.2366, 0.786, 0.5534], ["C", "2i", 0.2543, 0.8726, 0.4465], ["C", "2i", 0.4173, 0.3595, 0.6155], ["O", "2i", 0.138, 0.9768, 0.8429], ["S", "2i", 0.2861, 0.2984, 0.4614], ["Cl", "2i", 0.4853, 0.6676, 0.8664], ["Cl", "2i", 0.4893, 0.9628, 0.1588]], "relaxed_in": "r²SCAN+rVV10", "starting_structure": "a measured one from the Crystallography Open Database"}, "ground_state": {"method": "r²SCAN+rVV10", "program": "dft", "energy_above_hull_meV_per_atom": 222, "magnetic_order": "ferromagnetic", "kind_of_order_is_decided_in_this_method": false}, "notes_on_the_results": {"notes": ["Electrons, whose edge lies at the zone-boundary point k = (0.5, 0, −0.5): 25.2 mₑ at 16° from b, 54 at 19° from the normal to the bc plane and 520 at 2° from the normal to the ab plane, with a harmonic mean of 49.9. Their density-of-states mass, that of one band with both spins which would hold as many carriers as all their valleys do, is 8.53 mₑ. At the edge's own wavevector, the next band of its spin lies 0.08 eV higher. Among the states within 0.1 eV of the edge, that vertical distance falls to zero. The other spin's edge lies about 1.68 eV higher.", "Holes, whose edge lies at the zone-boundary point k = (0, 0.5, 0): 8.23 mₑ at 3° from [110], 40.1 at 5° from the normal to the ab plane and 110 at 11° from [1−10], with a harmonic mean of 19.3. Their density-of-states mass, that of one band with both spins which would hold as many carriers as all their valleys do, is 9.79 mₑ. At the edge's own wavevector, the next band of its spin lies 0.27 eV lower. Among the states within 0.1 eV of the edge, that vertical distance falls to about 0.07 eV. The other spin's edge lies about 0.01 eV lower.", "The gap of these bands, 0.84 eV, is well under HSE06's, 2.26, but HSE06 can overstate the gaps of such compounds, so either may be the nearer.", "The remaining notes are on the crystal's structure and ground state.", "The magnetic order is undecided, since the lowest states are too close to rank with confidence."], "on_the_method": {"known_error": "We have no test on magnets or on crystals of molecules or on bands as narrow as its electrons' and holes', whose masses depend strongly on the functional, and whose real carriers often hop as small polarons."}}, "run_times": {"this_property": ["r²SCAN+rVV10 single point with band energies, 4 runs (68 atoms, 60 k-points, spin-polarised): from 1.7 min (bands at 42 k-points) to 5.4 min (bands at 320 k-points) on 16 vCPUs (Intel Xeon), summing to 14 min.", "BoltzTraP2, band interpolation and Boltzmann transport (68 atoms, 8 bands, 161 irreducible k-points): 4 s on 4 vCPUs (AMD EPYC).", "Together these used 3.8 vCPU-hours."]}}